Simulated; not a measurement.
{"formula": "Cs3La(AsO4)2", "space_group": "P-3m1", "property": "electric field gradients and quadrupole couplings", "method": {"name": "r²SCAN", "program": "dft", "known_error": "In our tests on 74 crystals, 83 quadrupole couplings of various elements lay typically 10% from the measured ones, and within 25% four times in five, though small ones can be far off."}, "notes": ["The gradients are for atoms at rest. Vzz is the tensor's principal value of largest size. A coupling is the size of eQVzz/h, for the isotope's tabulated quadrupole moment Q (Stone, IAEA, INDC(NDS)-0833, 2021). A site's number counts its element's sites in the structure's order.", "The remaining notes are on the crystal's structure and ground state.", "The gap in r²SCAN is typically 20 to 30% too narrow, by our tests."], "values": {"sites": {"Cs1": {"Vzz_1e21_V_per_m2": 0.55, "asymmetry": 0.0, "isotope": "133Cs", "quadrupole_coupling_size_MHz": 0.045, "highest_NQR_line_MHz": 0.01}, "Cs2": {"Vzz_1e21_V_per_m2": 0.35, "asymmetry": 0.0, "isotope": "133Cs", "quadrupole_coupling_size_MHz": 0.029, "highest_NQR_line_MHz": 0.006}, "La": {"Vzz_1e21_V_per_m2": 5.49, "asymmetry": 0.0, "isotope": "139La", "quadrupole_coupling_size_MHz": 27.4, "highest_NQR_line_MHz": 5.86}, "As": {"Vzz_1e21_V_per_m2": -5.91, "asymmetry": 0.0, "Vzz_axis": "along c (towards a neighbouring O)", "isotope": "75As", "quadrupole_coupling_size_MHz": 44.4, "highest_NQR_line_MHz": 22.2}, "O1": {"Vzz_1e21_V_per_m2": 12.7, "asymmetry": 0.0, "isotope": "17O", "quadrupole_coupling_size_MHz": 7.88, "highest_NQR_line_MHz": 2.36}, "O2": {"Vzz_1e21_V_per_m2": 11.9, "asymmetry": 0.01, "isotope": "17O", "quadrupole_coupling_size_MHz": 7.38, "highest_NQR_line_MHz": 2.21}}}, "structure": {"cell": {"a": 6.167, "c": 8.587}, "sites": [["Cs", "1a", 0, 0, 0], ["Cs", "2d", "1/3", "2/3", 0.2559], ["La", "1b", 0, 0, 0.5], ["As", "2d", "1/3", "2/3", 0.7298], ["O", "2d", "1/3", "2/3", 0.9233], ["O", "6i", 0.1837, 0.8163, 0.6604]], "relaxed_in": "r²SCAN", "starting_structure": "a calculated one from the Alexandria database"}, "ground_state": {"method": "r²SCAN", "program": "dft", "energy_above_hull_meV_per_atom": 0, "magnetic_order": "none"}, "notes_on_the_results": {"notes": ["By Löwdin's projections, As's p orbital along the axis of Vzz holds 0.67 electrons, and the two across it 0.68 each on average. These counts move charge from anions to cations, so they compare only between sites with like neighbours, and to about 0.03 electron. In our tests an imbalance of under 0.2 electron followed the gradient poorly."]}, "run_times": {"this_property": ["r²SCAN single point with electric field gradients (14 atoms, 144 k-points): 23 s on 4 vCPUs (Intel Xeon).", "r²SCAN single point (14 atoms, 144 k-points): 22 s on 4 vCPUs (Intel Xeon).", "Together these used 3.0 vCPU-minutes."]}}